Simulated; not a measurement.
{"material": "LaOs₂ on 4H-SiC(0001)", "family": "contacts to silicon carbide", "design": {"semiconductor": "4H-SiC", "face": "(0001)", "contact": "LaOs2"}, "name": "LaOs₂ on 4H-SiC(0001)", "semiconductor": "4H-SiC", "semiconductor_face": "(0001)", "contact": "LaOs2", "contact_structure": "relaxed from COD 1537874", "contact_space_group": "Fd-3m", "spin": "none, so any magnetic order is left out", "terminating_element": null, "segregated_element": null, "method": "Periodic cells of alternating semiconductor and contact, each with two interfaces and its own orientation of the contact, which takes the strain. The learned potential PET-MAD chose each cell's endings and arrangement. Our DFT code then relaxed all but the semiconductor's middle in r²SCAN (PAW, 480 eV). A barrier joins r²SCAN's Fermi level to the bulk's HSE06 band edges through the electrostatic potential in that middle, with spin–orbit coupling in the valence edge. It is the named face's, and the interface energy is the mean of that face's and the opposite one's. The interface energy is against the bulk semiconductor and the strained contact, whose strain energy is the learned potential's, at the chemical potentials given, which are in the middle of any range that is left free, and against the pure element for any added atoms. That with no reservoir has each cell at the potentials that favour it least, of those that the two crystals allow. A relaxation has settled once its forces are under 0.12 eV/Å and the next step promises under 0.03 eV, or once they are under 0.35 eV/Å and two steps have gained under 0.03 eV.", "check_against_measurements": {"summary": "This method failed its comparison with measurements on such contacts. Against 8 published barriers of cleanly laid or reacted contacts on bare 6H-SiC, it was 0.39 eV off (root mean square), and 0.18 eV too high on average. Seven more, on oxygen-covered 3C-SiC, were 0.71 eV too low. Over all 15, the difference between two contacts was 0.51 eV off, which is worse than the 0.41 eV of predicting none, and had the right sign in only 12 of 23 pairs that differ by 0.2 eV or more. Most compounds, and interface energies, are unchecked. The calculated gaps are 0.11 to 0.14 eV under the measured ones in Hara's thesis (Kyoto University). So these values are this method's, and aren't known to be a real contact's.", "properties": {}}, "notes": ["with one cell, the barrier is that of the arrangement found, and another search could give a different one", "on this polar face the barrier is rough, as the potential's slope in the semiconductor's middle is followed in a straight line to the face", "every interface is clean and at 0 K; the search lets the outer 3 to 4 Å of each crystal mix, which for a reactive metal can take up most or all of the contact, as that may be only 11 Å thick", "the search is short and can miss the lowest arrangement, and the barriers have no image lowering or band bending", "the k-mesh is shifted to leave out the zone's centre, so states at a band's very edge aren't sampled; a negative barrier means that the Fermi level lies in the band, and its size is rough", "VASP supplied the band edges' small steps from the k-mesh to the true extrema, and the spin–orbit shift", "the search could add or remove outer atoms, so the element that meets the contact needn't be the one that usually ends this face"], "electron_barrier_eV": 0.81, "hole_barrier_eV": 2.32, "hse06_band_gap_eV": 3.14, "interface_energy_J_per_m2": 1.09, "interface_energy_with_no_reservoir_J_per_m2": 1.44, "values_are": "means over the cells", "cells_without_a_result": 0, "barrier_standard_error_eV": 0.27, "barrier_standard_error_is": "from the 0.27 eV by which such a contact's cells usually scatter", "chemical_potentials_against_the_elements_eV": {"Si": -0.36, "C": -0.36, "La": -0.05, "Os": -0.02}, "cells": [{"contact_face": "(111)", "contact_strains_percent": [-2.5, -2.5], "area_angstrom2": 24.6, "formula": "C24La6Os12Si27", "electron_barrier_eV": 0.81, "hole_barrier_eV": 2.32, "interface_energy_J_per_m2": 1.09, "rough_electron_barrier_at_the_opposite_face_eV": 1.9, "k_mesh": [6, 6, 1], "largest_force_eV_per_angstrom": 0.335, "relaxation_settled": true, "thickest_mixed_layer_angstrom": 0.9, "contact_atoms": 18, "contact_atoms_over_3.6_angstrom_from_the_semiconductors": 9, "structure_from_the_learned_potential": {"lattice_angstrom": [[0.0, 5.327, 0.0], [-4.614, -2.664, 0.0], [0.016, -1.676, 35.793]], "species": ["Os", "Os", "Os", "La", "Si", "Si", "C", "C", "C", "Si", "Si", "Si", "C", "C", "C", "Si", "Si", "Si", "C", "C", "C", "Si", "Si", "Si", "C", "C", "C", "Si", "Si", "Si", "C", "C", "C", "Si", "Si", "Si", "C", "C", "C", "Si", "Si", "Si", "C", "C", "C", "Si", "Si", "Si", "C", "C", "C", "Si", "Si", "Si", "Os", "La", "Si", "Os", "Os", "Os", "La", "Os", "La", "Os", "Os", "Os", "La", "Os", "La"], "cartesian_positions_angstrom": [[-0.746, 0.464, -12.052], [-3.049, -0.903, -11.608], [-0.77, 3.105, -11.613], [-3.068, 1.768, -10.172], [-0.077, 1.623, -9.87], [-1.442, -0.749, -9.844], [-4.615, -0.892, -7.942], [-1.538, 4.439, -7.927], [-3.075, 1.772, -7.708], [-3.076, 3.54, -7.248], [-4.605, 0.889, -7.248], [-1.545, 0.892, -7.235], [-1.517, 0.876, -5.344], [-3.076, -1.752, -5.35], [-4.634, 0.874, -5.35], [-4.613, -0.888, -4.714], [-1.538, 4.438, -4.716], [-3.077, 1.776, -4.748], [-4.614, -0.888, -2.836], [-1.538, 4.44, -2.836], [-3.076, 1.776, -2.836], [-3.076, 0.0, -2.205], [0.0, 0.0, -2.205], [-1.538, 2.664, -2.205], [-3.076, 0.0, -0.312], [0.0, 0.0, -0.312], [-1.538, 2.664, -0.312], [-4.614, -0.888, 0.312], [-1.538, 4.44, 0.312], [-3.076, 1.776, 0.312], [-4.614, -0.888, 2.199], [-1.538, 4.44, 2.199], [-3.076, 1.776, 2.199], [-1.538, 0.888, 2.83], [-3.076, -1.776, 2.83], [-4.614, 0.888, 2.83], [-1.539, 0.89, 4.732], [-3.074, -1.774, 4.732], [-4.613, 0.888, 4.732], [-4.614, -0.89, 5.344], [-1.534, 4.442, 5.344], [-3.078, 1.779, 5.345], [-4.614, -0.894, 7.247], [-3.079, 1.782, 7.248], [-1.531, 4.444, 7.247], [-1.536, 2.666, 7.848], [-3.076, 0.002, 7.852], [-4.613, 2.665, 7.889], [-1.542, 2.664, 9.724], [-3.079, 0.003, 9.748], [-0.004, 5.329, 9.85], [-1.58, 4.416, 10.384], [-0.002, 1.824, 10.393], [-3.04, 1.756, 10.394], [-1.532, 2.664, 12.062], [-0.034, 5.312, 12.931], [-3.138, -0.038, 12.921], [-2.296, 1.396, 14.681], [-2.322, 3.936, 14.778], [-0.089, 2.646, 14.783], [-0.064, 5.274, 16.432], [-3.155, -0.08, 16.898], [-1.615, 2.591, 17.628], [-3.745, -1.106, 19.201], [-3.925, 1.411, 19.422], [-1.462, -0.003, 19.428], [-1.589, 2.641, 21.085], [-0.045, 5.313, 21.667], [-3.112, 0.0, 22.288]]}, "structure_relaxed_in_r2scan": {"lattice_angstrom": [[0.0, 5.327, 0.0], [-4.614, -2.664, 0.0], [0.033, -1.687, 35.757]], "species": ["Os", "Os", "Os", "La", "Si", "Si", "C", "C", "C", "Si", "Si", "Si", "C", "C", "C", "Si", "Si", "Si", "C", "C", "C", "Si", "Si", "Si", "C", "C", "C", "Si", "Si", "Si", "C", "C", "C", "Si", "Si", "Si", "C", "C", "C", "Si", "Si", "Si", "C", "C", "C", "Si", "Si", "Si", "C", "C", "C", "Si", "Si", "Si", "Os", "La", "Si", "Os", "Os", "Os", "La", "Os", "La", "Os", "Os", "Os", "La", "Os", "La"], "cartesian_positions_angstrom": [[-0.749, 0.468, -11.919], [-3.046, -0.925, -11.576], [-0.818, 3.112, -11.582], [-3.089, 1.748, -10.154], [-0.07, 1.654, -9.85], [-1.467, -0.766, -9.798], [-4.617, -0.893, -7.922], [-1.532, 4.45, -7.894], [-3.074, 1.774, -7.714], [-3.072, 3.534, -7.243], [-4.596, 0.895, -7.236], [-1.553, 0.902, -7.218], [-1.524, 0.878, -5.324], [-3.074, -1.738, -5.339], [-4.631, 0.866, -5.333], [-4.617, -0.893, -4.716], [-1.531, 4.439, -4.719], [-3.081, 1.787, -4.754], [-4.614, -0.888, -2.836], [-1.538, 4.44, -2.836], [-3.076, 1.776, -2.836], [-3.076, 0.0, -2.205], [0.0, 0.0, -2.205], [-1.538, 2.664, -2.205], [-3.076, 0.0, -0.312], [0.0, 0.0, -0.312], [-1.538, 2.664, -0.312], [-4.614, -0.888, 0.312], [-1.538, 4.44, 0.312], [-3.076, 1.776, 0.312], [-4.614, -0.888, 2.199], [-1.538, 4.44, 2.199], [-3.076, 1.776, 2.199], [-1.538, 0.888, 2.83], [-3.076, -1.776, 2.83], [-4.614, 0.888, 2.83], [-1.537, 0.884, 4.727], [-3.083, -1.778, 4.728], [-4.618, 0.89, 4.725], [-4.618, -0.888, 5.349], [-1.542, 4.437, 5.35], [-3.078, 1.774, 5.347], [-4.62, -0.904, 7.244], [-3.075, 1.792, 7.241], [-1.544, 4.441, 7.245], [-1.533, 2.666, 7.872], [-3.086, 0.008, 7.855], [-4.619, 2.656, 7.904], [-1.535, 2.662, 9.744], [-3.076, 0.002, 9.738], [-0.0, 5.328, 9.85], [-1.575, 4.428, 10.405], [0.014, 1.814, 10.424], [-3.047, 1.751, 10.414], [-1.542, 2.673, 12.03], [-0.019, 5.315, 13.008], [-3.117, -0.04, 12.907], [-2.319, 1.341, 14.743], [-2.313, 3.946, 14.768], [-0.061, 2.642, 14.771], [-0.042, 5.281, 16.488], [-3.124, -0.06, 16.993], [-1.582, 2.619, 17.668], [-3.794, -1.21, 19.346], [-3.894, 1.395, 19.432], [-1.471, 0.005, 19.437], [-1.559, 2.666, 21.095], [-0.011, 5.345, 21.824], [-3.094, 0.002, 22.322]]}}], "notes_on_the_results": {"notes": ["the search could add or remove atoms at the chemical potentials given, as if from a reservoir, and the interface energy includes what that gained; had the two crystals been their only source, with pure elements left over, the same cells would give 1.44 J/m², or less if those elements reacted in turn"]}, "run_times": ["structure search with the learned potential PET-MAD (69 atoms): 337 s on 16 vCPUs (Intel Xeon).", "r²SCAN relaxation in our DFT code (69 atoms): 146 s on 16 vCPUs (AMD EPYC).", "r²SCAN single point in our DFT code (69 atoms): 140 s on 16 vCPUs (AMD EPYC)."]}